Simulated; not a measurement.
{"formula": "NbMnCoIr", "space_group": "Pmmm", "property": "electric field gradients and quadrupole couplings", "method": {"name": "r²SCAN", "program": "dft", "known_error": "These runs use the DFT code's usual PAW data, as the ground state did."}, "notes": ["The gradients are for atoms at rest. Vzz is the tensor's principal value of largest size. A coupling is the size of eQVzz/h, for the isotope's tabulated quadrupole moment Q (Stone, IAEA, INDC(NDS)-0833, 2021).", "Spin–orbit coupling is left out, which can move the gradients at and beside Ir. In our tests it moved some heavy elements' by next to nothing, and Bi's in Bi₂Se₃ by over half.", "The gradients are those of the magnetic state, whose order, uneven filling of the orbitals or slight distortion can give a site a gradient or an asymmetry that the structure's symmetry forbids. Where it makes a site's atoms differ, the largest is given. An NQR line leaves out the hyperfine field of that order, which would split it.", "The remaining notes are on the crystal's structure and ground state.", "r²SCAN puts the magnetic metals Cr, Fe and Co too low in energy beside many of their compounds, so one that has been made can seem unstable, most of all where that element is among its competing phases.", "r²SCAN can give a metal moments that are too large, or that the real one lacks, and can choose the wrong order."], "caution": "Some of these results are doubtful; see the notes after them.", "structure": {"cell": {"a": 4.347, "b": 3.106, "c": 4.299}, "sites": [["Nb", "1a", 0, 0, 0], ["Mn", "1d", 0.5, 0, 0.5], ["Co", "1f", 0.5, 0.5, 0], ["Ir", "1g", 0, 0.5, 0.5]], "relaxed_in": "r²SCAN", "starting_structure": "a calculated one from the Alexandria database"}, "values": {"sites": {"Nb": {"Vzz_1e21_V_per_m2": 4.71, "asymmetry": 0.09, "isotope": "93Nb", "quadrupole_coupling_size_MHz": 36.5, "highest_NQR_line_MHz": 6.08}, "Mn": {"Vzz_1e21_V_per_m2": -2.0, "asymmetry": 0.14, "isotope": "55Mn", "quadrupole_coupling_size_MHz": 16.0, "highest_NQR_line_MHz": 4.77}, "Co": {"Vzz_1e21_V_per_m2": 1.59, "asymmetry": 0.21, "isotope": "59Co", "quadrupole_coupling_size_MHz": 16.2, "highest_NQR_line_MHz": 3.45}, "Ir": {"Vzz_1e21_V_per_m2": 13.9, "asymmetry": 0.61, "Vzz_axis": "along b", "isotope": "191Ir", "quadrupole_coupling_size_MHz": 275, "highest_NQR_line_MHz": 146}}}, "ground_state": {"method": "r²SCAN", "program": "dft", "energy_above_hull_meV_per_atom": 73, "magnetic_order": "ferromagnetic"}, "notes_on_the_results": {"notes": ["By Löwdin's projections in the DFT code, Ir's d orbitals hold 7.99 electrons, and dxy + dx²−y² − (dxz + dyz)/2 − dz² is +0.01, with z along the axis of Vzz. These counts move charge from anions to cations, so they compare only between sites with like neighbours, and to about 0.03 electron. A positive imbalance makes Vzz more positive, but uneven p orbitals, which aren't counted, often outweigh it.", "The gradient at Ir is less sure than the known error says.", "At Nb, Mn and Co, a coarser mesh of k-points may change the gradient by up to a quarter, or by 0.04 × 10²¹ V/m² where it is small.", "The remaining notes are on the crystal's structure and ground state.", "The crystal's relaxation moved far from the starting structure."]}, "run_times": {"this_property": ["r²SCAN single point with electric field gradients (4 atoms, 16,848 k-points, spin-polarised): 2.4 min on 16 vCPUs (Intel Xeon).", "r²SCAN single point with electric field gradients on a coarser k-mesh as a check (4 atoms, 6,664 k-points, spin-polarised): 41 s on 16 vCPUs (Intel Xeon).", "r²SCAN single point (4 atoms, 3,630 k-points, spin-polarised): 50 s on 16 vCPUs (AMD EPYC).", "Together these used 62 vCPU-minutes."]}}